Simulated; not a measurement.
{"material": "amorphous Al₀.₈Sm₀.₂O₁.₅ on 4H-SiC", "family": "amorphous insulators on GaN and silicon carbide", "design": {"channel": "4H-SiC", "host": "Al", "guest": "Sm", "share": 0.2, "nitrogen": 0}, "what": "one periodic stack of amorphous Al₀.₈Sm₀.₂O₁.₅ and 4H-SiC(0001), with two interfaces", "formula": "Al35Sm9C120H24O78Si120", "method": "Quenched from the melt with the learned potential PET-MAD, and partly relaxed in r²SCAN (our DFT code) with the channel's inner planes held. The barriers use this stack's line-up, HSE06 edges for the channel, and dielectric-dependent PBE0 edges for the vibrating glass. The channel is two mirrored halves, whose backs are capped with hydrogen and face each other across a gap.", "check_against_measurements": {"summary": "Barriers for holes were compared with 18 photoemission values from three groups, mostly of simple oxides on GaN. A change of insulator within one group's values was 0.63 eV off, against 1.03 eV for predicting no change, but among the metal oxides alone it was hardly better than predicting no change. Barriers for electrons failed the same check (1.6 eV off, no better than no change), and oxynitrides, the interface's own dipole and the other properties are unchecked.", "properties": {"barrier for holes": {"bar": "missed, with an error in a change of 0.63 eV, where 0.5 was allowed and predicting no change gives 1.03", "least_change_taken_as_resolved": "0.65 eV"}}, "failed": {"barrier for electrons": "an error in a change of 1.63 eV, against a bar of 0.50 and 1.60 for predicting no change"}}, "known_limit": "Against 12 measured cases on GaN and SiC, ten of this method's conduction edges were within about 0.8 eV, as often high as low. MgO's was about 3 eV too low, and that of an oxide of Al and Ti 1.5 eV too high. So a change in the barrier for electrons between insulators was no better than predicting none. Where our DFT code holds a lanthanide's 4f shell in the core, it uses pslibrary's PAW files with an added f projector. That projector was set by agreement with VASP, so a repeat in VASP isn't wholly independent.", "caveats": ["The learned potential treated Sm as Y. DFT has Sm with its 4f shell in the core, so the edges leave out any 4f levels.", "By our own rule, a cell is partly crystallised if its cations' strongest Bragg peak is over half a perfect crystal's. Glassy ones have 0.15 to 0.4 of it, and some lie between.", "The hybrid's gaps of these glasses can miss those of real films by about 2 eV either way. Silica's is 9.9 eV against a measured 8.9 (Afanas'ev and Stesmans, 2000), and MgO's barriers on GaN are 2.3 eV for holes and 0.1 for electrons, against a measured 1.2 and 2.8 (Supardan and colleagues, 2019)."], "against_photoemission": "This very pair wasn't compared. In the check's Al₂O₃ on 4H-SiC, the insulator's conduction edge over the channel's valence edge is 0.82 eV below one group's measured value, and the barrier for holes is 0.71 eV above one group's measured value. This design may miss by another amount.", "quench_ps": 14.1, "partly_crystallised": false, "strongest_bragg_peak_of_the_cations": 0.366, "barriers_ev": {"electrons": 0.644, "holes": 2.986}, "r2scan_gap_at_one_k_point_ev": 2.787, "largest_force_left_ev_angstrom": 0.092, "structure_from_learned_potential": {"lattice_angstrom": [[9.228, 5.328, 0.0], [-9.228, 5.328, 0.0], [0.0, 0.0, 43.868]], "sites_fractional": [["Si", 0.0001, 0.5041, 0.6233], ["Si", 0.1637, 0.8332, 0.6253], ["Si", 0.9929, 0.9955, 0.6261], ["Si", 0.166, 0.3358, 0.6253], ["Si", 0.33, 0.6652, 0.6234], ["Si", 0.3343, 0.1718, 0.6249], ["Si", 0.4964, 0.5024, 0.6226], ["Si", 0.6635, 0.8355, 0.6258], ["Si", 0.4932, 0.0011, 0.6259], ["Si", 0.6636, 0.3376, 0.6222], ["Si", 0.8303, 0.6689, 0.6227], ["Si", 0.8291, 0.1715, 0.6263], ["C", 0.1661, 0.6691, 0.6097], ["C", 0.3292, 0.0017, 0.6111], ["C", 0.1632, 0.1663, 0.6122], ["C", 0.3303, 0.5001, 0.6092], ["C", 0.4974, 0.8356, 0.6115], ["C", 0.4976, 0.3369, 0.6089], ["C", 0.6639, 0.67, 0.6099], ["C", 0.8292, 0.0029, 0.6117], ["C", 0.661, 0.167, 0.6108], ["C", 0.8329, 0.5026, 0.6094], ["C", 0.9988, 0.8333, 0.6101], ["C", 0.9987, 0.3352, 0.6111], ["Si", 0.1666, 0.6672, 0.5669], ["Si", 0.3325, 0.0003, 0.5676], ["Si", 0.1658, 0.1664, 0.5681], ["Si", 0.3326, 0.4997, 0.5667], ["Si", 0.5, 0.8342, 0.5677], ["Si", 0.4993, 0.3337, 0.5665], ["Si", 0.6662, 0.6677, 0.5669], ["Si", 0.8324, 0.0006, 0.5681], ["Si", 0.6654, 0.1659, 0.5675], ["Si", 0.8336, 0.5005, 0.5666], ["Si", 0.0002, 0.8335, 0.5672], ["Si", 0.9998, 0.3332, 0.5676], ["C", 0.1667, 0.5, 0.5531], ["C", 0.3333, 0.8333, 0.5531], ["C", 0.1667, 1.0, 0.5531], ["C", 0.3333, 0.3333, 0.5531], ["C", 0.5, 0.6667, 0.5531], ["C", 0.5, 0.1667, 0.5531], ["C", 0.6667, 0.5, 0.5531], ["C", 0.8333, 0.8333, 0.5531], ["C", 0.6667, 1.0, 0.5531], ["C", 0.8333, 0.3333, 0.5531], ["C", 0.0, 0.6667, 0.5531], ["C", 0.0, 0.1667, 0.5531], ["Si", 0.1667, 0.5, 0.5099], ["Si", 0.3333, 0.8333, 0.5099], ["Si", 0.1667, 1.0, 0.5099], ["Si", 0.3333, 0.3333, 0.5099], ["Si", 0.5, 0.6667, 0.5099], ["Si", 0.5, 0.1667, 0.5099], ["Si", 0.6667, 0.5, 0.5099], ["Si", 0.8333, 0.8333, 0.5099], ["Si", 0.6667, 1.0, 0.5099], ["Si", 0.8333, 0.3333, 0.5099], ["Si", 0.0, 0.6667, 0.5099], ["Si", 0.0, 0.1667, 0.5099], ["C", 0.1667, 0.6667, 0.4955], ["C", 0.3333, 0.0, 0.4955], ["C", 0.1667, 0.1667, 0.4955], ["C", 0.3333, 0.5, 0.4955], ["C", 0.5, 0.8333, 0.4955], ["C", 0.5, 0.3333, 0.4955], ["C", 0.6667, 0.6667, 0.4955], ["C", 0.8333, 0.0, 0.4955], ["C", 0.6667, 0.1667, 0.4955], ["C", 0.8333, 0.5, 0.4955], ["C", 0.0, 0.8333, 0.4955], ["C", 0.0, 0.3333, 0.4955], ["Si", 0.1667, 0.6667, 0.4525], ["Si", 0.3333, 0.0, 0.4525], ["Si", 0.1667, 0.1667, 0.4525], ["Si", 0.3333, 0.5, 0.4525], ["Si", 0.5, 0.8333, 0.4525], ["Si", 0.5, 0.3333, 0.4525], ["Si", 0.6667, 0.6667, 0.4525], ["Si", 0.8333, 0.0, 0.4525], ["Si", 0.6667, 0.1667, 0.4525], ["Si", 0.8333, 0.5, 0.4525], ["Si", 0.0, 0.8333, 0.4525], ["Si", 0.0, 0.3333, 0.4525], ["C", 1.0, 0.5, 0.4383], ["C", 0.1667, 0.8333, 0.4383], ["C", 0.0, 0.0, 0.4383], ["C", 0.1667, 0.3333, 0.4383], ["C", 0.3333, 0.6667, 0.4383], ["C", 0.3333, 0.1667, 0.4383], ["C", 0.5, 0.5, 0.4383], ["C", 0.6667, 0.8333, 0.4383], ["C", 0.5, 1.0, 0.4383], ["C", 0.6667, 0.3333, 0.4383], ["C", 0.8333, 0.6667, 0.4383], ["C", 0.8333, 0.1667, 0.4383], ["Si", 1.0, 0.5, 0.3951], ["Si", 0.1667, 0.8333, 0.3951], ["Si", 0.0, 0.0, 0.3951], ["Si", 0.1667, 0.3333, 0.3951], ["Si", 0.3333, 0.6667, 0.3951], ["Si", 0.3333, 0.1667, 0.3951], ["Si", 0.5, 0.5, 0.3951], ["Si", 0.6667, 0.8333, 0.3951], ["Si", 0.5, 1.0, 0.3951], ["Si", 0.6667, 0.3333, 0.3951], ["Si", 0.8333, 0.6667, 0.3951], ["Si", 0.8333, 0.1667, 0.3951], ["C", 0.1667, 0.6667, 0.3807], ["C", 0.3333, 0.0, 0.3807], ["C", 0.1667, 0.1667, 0.3807], ["C", 0.3333, 0.5, 0.3807], ["C", 0.5, 0.8333, 0.3807], ["C", 0.5, 0.3333, 0.3807], ["C", 0.6667, 0.6667, 0.3807], ["C", 0.8333, 0.0, 0.3807], ["C", 0.6667, 0.1667, 0.3807], ["C", 0.8333, 0.5, 0.3807], ["C", 0.0, 0.8333, 0.3807], ["C", 0.0, 0.3333, 0.3807], ["H", 0.1667, 0.6667, 0.3563], ["H", 0.3333, 0.0, 0.3563], ["H", 0.1667, 0.1667, 0.3563], ["H", 0.3333, 0.5, 0.3563], ["H", 0.5, 0.8333, 0.3563], ["H", 0.5, 0.3333, 0.3563], ["H", 0.6667, 0.6667, 0.3563], ["H", 0.8333, 0.0, 0.3563], ["H", 0.6667, 0.1667, 0.3563], ["H", 0.8333, 0.5, 0.3563], ["H", 0.0, 0.8333, 0.3563], ["H", 0.0, 0.3333, 0.3563], ["Si", 0.0047, 0.5083, 0.9994], ["Si", 0.1733, 0.8401, 0.9987], ["Si", 1.0, 0.0043, 0.9977], ["Si", 0.1702, 0.3388, 0.9992], ["Si", 0.3383, 0.6716, 0.0006], ["Si", 0.3336, 0.1666, 0.0005], ["Si", 0.504, 0.5072, 0.0013], ["Si", 0.6699, 0.8356, 0.0018], ["Si", 0.5057, 0.0021, 0.0025], ["Si", 0.6637, 0.3366, 0.9978], ["Si", 0.8329, 0.6703, 0.9986], ["Si", 0.8358, 0.1683, 0.9992], ["C", 0.1712, 0.6731, 0.0139], ["C", 0.3372, 0.0031, 0.015], ["C", 0.1669, 0.1693, 0.0131], ["C", 0.3347, 0.5034, 0.0145], ["C", 0.5035, 0.8352, 0.0157], ["C", 0.499, 0.3361, 0.014], ["C", 0.6694, 0.6703, 0.0156], ["C", 0.8359, 0.003, 0.0144], ["C", 0.6709, 0.1724, 0.0136], ["C", 0.8338, 0.5025, 0.0128], ["C", 0.0039, 0.8382, 0.0122], ["C", 0.0021, 0.3374, 0.0132], ["Si", 0.1673, 0.668, 0.0572], ["Si", 0.3335, 0.0002, 0.0577], ["Si", 0.1663, 0.167, 0.0569], ["Si", 0.3332, 0.5003, 0.0575], ["Si", 0.5004, 0.8332, 0.0582], ["Si", 0.4999, 0.3337, 0.0572], ["Si", 0.6673, 0.6672, 0.0579], ["Si", 0.8342, 0.0006, 0.0574], ["Si", 0.668, 0.1684, 0.0571], ["Si", 0.8331, 0.5002, 0.0565], ["Si", 0.0008, 0.8343, 0.0564], ["Si", 0.0002, 0.334, 0.0568], ["C", 0.1667, 0.5, 0.0716], ["C", 0.3333, 0.8333, 0.0716], ["C", 0.1667, 1.0, 0.0716], ["C", 0.3333, 0.3333, 0.0716], ["C", 0.5, 0.6667, 0.0716], ["C", 0.5, 0.1667, 0.0716], ["C", 0.6667, 0.5, 0.0716], ["C", 0.8333, 0.8333, 0.0716], ["C", 0.6667, 1.0, 0.0716], ["C", 0.8333, 0.3333, 0.0716], ["C", 0.0, 0.6667, 0.0716], ["C", 0.0, 0.1667, 0.0716], ["Si", 0.1667, 0.5, 0.1148], ["Si", 0.3333, 0.8333, 0.1148], ["Si", 0.1667, 1.0, 0.1148], ["Si", 0.3333, 0.3333, 0.1148], ["Si", 0.5, 0.6667, 0.1148], ["Si", 0.5, 0.1667, 0.1148], ["Si", 0.6667, 0.5, 0.1148], ["Si", 0.8333, 0.8333, 0.1148], ["Si", 0.6667, 1.0, 0.1148], ["Si", 0.8333, 0.3333, 0.1148], ["Si", 0.0, 0.6667, 0.1148], ["Si", 0.0, 0.1667, 0.1148], ["C", 0.1667, 0.6667, 0.1292], ["C", 0.3333, 0.0, 0.1292], ["C", 0.1667, 0.1667, 0.1292], ["C", 0.3333, 0.5, 0.1292], ["C", 0.5, 0.8333, 0.1292], ["C", 0.5, 0.3333, 0.1292], ["C", 0.6667, 0.6667, 0.1292], ["C", 0.8333, 0.0, 0.1292], ["C", 0.6667, 0.1667, 0.1292], ["C", 0.8333, 0.5, 0.1292], ["C", 0.0, 0.8333, 0.1292], ["C", 0.0, 0.3333, 0.1292], ["Si", 0.1667, 0.6667, 0.1722], ["Si", 0.3333, 0.0, 0.1722], ["Si", 0.1667, 0.1667, 0.1722], ["Si", 0.3333, 0.5, 0.1722], ["Si", 0.5, 0.8333, 0.1722], ["Si", 0.5, 0.3333, 0.1722], ["Si", 0.6667, 0.6667, 0.1722], ["Si", 0.8333, 0.0, 0.1722], ["Si", 0.6667, 0.1667, 0.1722], ["Si", 0.8333, 0.5, 0.1722], ["Si", 0.0, 0.8333, 0.1722], ["Si", 0.0, 0.3333, 0.1722], ["C", 1.0, 0.5, 0.1864], ["C", 0.1667, 0.8333, 0.1864], ["C", 0.0, 0.0, 0.1864], ["C", 0.1667, 0.3333, 0.1864], ["C", 0.3333, 0.6667, 0.1864], ["C", 0.3333, 0.1667, 0.1864], ["C", 0.5, 0.5, 0.1864], ["C", 0.6667, 0.8333, 0.1864], ["C", 0.5, 1.0, 0.1864], ["C", 0.6667, 0.3333, 0.1864], ["C", 0.8333, 0.6667, 0.1864], ["C", 0.8333, 0.1667, 0.1864], ["Si", 1.0, 0.5, 0.2296], ["Si", 0.1667, 0.8333, 0.2296], ["Si", 0.0, 0.0, 0.2296], ["Si", 0.1667, 0.3333, 0.2296], ["Si", 0.3333, 0.6667, 0.2296], ["Si", 0.3333, 0.1667, 0.2296], ["Si", 0.5, 0.5, 0.2296], ["Si", 0.6667, 0.8333, 0.2296], ["Si", 0.5, 1.0, 0.2296], ["Si", 0.6667, 0.3333, 0.2296], ["Si", 0.8333, 0.6667, 0.2296], ["Si", 0.8333, 0.1667, 0.2296], ["C", 0.1667, 0.6667, 0.244], ["C", 0.3333, 0.0, 0.244], ["C", 0.1667, 0.1667, 0.244], ["C", 0.3333, 0.5, 0.244], ["C", 0.5, 0.8333, 0.244], ["C", 0.5, 0.3333, 0.244], ["C", 0.6667, 0.6667, 0.244], ["C", 0.8333, 0.0, 0.244], ["C", 0.6667, 0.1667, 0.244], ["C", 0.8333, 0.5, 0.244], ["C", 0.0, 0.8333, 0.244], ["C", 0.0, 0.3333, 0.244], ["H", 0.1667, 0.6667, 0.2684], ["H", 0.3333, 0.0, 0.2684], ["H", 0.1667, 0.1667, 0.2684], ["H", 0.3333, 0.5, 0.2684], ["H", 0.5, 0.8333, 0.2684], ["H", 0.5, 0.3333, 0.2684], ["H", 0.6667, 0.6667, 0.2684], ["H", 0.8333, 0.0, 0.2684], ["H", 0.6667, 0.1667, 0.2684], ["H", 0.8333, 0.5, 0.2684], ["H", 0.0, 0.8333, 0.2684], ["H", 0.0, 0.3333, 0.2684], ["O", 0.8276, 0.5034, 0.7025], ["Sm", 0.6737, 0.0148, 0.71], ["O", 0.7862, 0.7413, 0.7623], ["Al", 0.0042, 0.6601, 0.6898], ["O", 0.8702, 0.9601, 0.8603], ["O", 0.6595, 0.514, 0.9154], ["Sm", 0.3431, 0.684, 0.7538], ["Al", 0.3722, 0.0087, 0.944], ["O", 0.6541, 0.6547, 0.7049], ["Al", 0.4914, 0.6675, 0.687], ["Sm", 0.6091, 0.5018, 0.7513], ["O", 0.9918, 0.018, 0.9601], ["Al", 0.8266, 0.9957, 0.9372], ["Al", 0.6639, 0.797, 0.7726], ["O", 0.3576, 0.6767, 0.963], ["O", 0.3314, 0.5102, 0.7074], ["O", 0.3868, 0.4541, 0.8548], ["Al", 0.6766, 0.6699, 0.9376], ["Sm", 0.1416, 0.6886, 0.9221], ["Al", 0.9687, 0.3295, 0.7455], ["O", 0.3617, 0.1992, 0.6619], ["O", 0.6027, 0.9099, 0.7574], ["O", 0.4592, 0.1565, 0.9157], ["Al", 0.3496, 0.5075, 0.9396], ["O", 0.0776, 0.2494, 0.7522], ["Al", 0.2308, 0.2896, 0.847], ["O", 0.3801, 0.8693, 0.9166], ["O", 0.0479, 0.7516, 0.7734], ["O", 0.655, 0.8221, 0.664], ["Sm", 0.1803, 0.1496, 0.9237], ["O", 0.223, 0.2138, 0.8105], ["Al", 0.0462, 0.391, 0.8171], ["O", 0.9253, 0.4848, 0.9041], ["Al", 0.9612, 0.8189, 0.7482], ["O", 0.8139, 0.6747, 0.9626], ["O", 0.8194, 0.6643, 0.6604], ["O", 0.5947, 0.0904, 0.8037], ["O", 0.4724, 0.999, 0.6638], ["O", 0.8425, 0.1584, 0.9617], ["O", 0.9085, 0.687, 0.8713], ["O", 0.2132, 0.4532, 0.7987], ["O", 0.9627, 0.7839, 0.7093], ["O", 0.8626, 0.977, 0.7133], ["O", 0.7732, 0.1852, 0.8638], ["O", 0.7454, 0.9285, 0.8029], ["Sm", 0.3761, 0.6416, 0.876], ["Al", 0.2011, 0.8733, 0.7952], ["Al", 0.2281, 0.9951, 0.863], ["O", 0.9948, 0.3674, 0.7061], ["Sm", 0.7205, 0.3135, 0.8222], ["O", 0.5106, 0.5262, 0.9637], ["Al", 0.9128, 0.1457, 0.8692], ["O", 0.6374, 0.3298, 0.9613], ["Al", 0.6703, 0.5075, 0.6836], ["O", 0.3277, 0.143, 0.9629], ["O", 0.0051, 0.5125, 0.6612], ["O", 0.6667, 0.9773, 0.9178], ["O", 0.4542, 0.8037, 0.7077], ["O", 0.5398, 0.8656, 0.8497], ["O", 0.3281, 0.6538, 0.6609], ["O", 0.6646, 0.353, 0.6595], ["Al", 0.5218, 0.3417, 0.9329], ["Al", 0.513, 0.836, 0.9398], ["O", 0.6765, 0.4224, 0.8605], ["O", 0.9687, 0.9634, 0.6618], ["Al", 0.167, 0.5026, 0.6872], ["O", 0.8203, 0.1895, 0.6629], ["O", 0.3143, 0.0444, 0.7786], ["O", 0.4949, 0.5053, 0.6608], ["O", 0.6466, 0.6725, 0.841], ["Al", 0.7912, 0.5183, 0.8911], ["O", 0.3256, 0.8086, 0.7977], ["Al", 0.038, 0.1076, 0.725], ["O", 0.6561, 0.2067, 0.7045], ["Al", 0.3772, 0.2127, 0.7962], ["O", 0.0677, 0.2983, 0.8504], ["O", 0.2235, 0.1549, 0.8698], ["O", 0.5254, 0.3531, 0.8134], ["Sm", 0.5673, 0.0599, 0.8882], ["O", 0.5056, 0.6746, 0.9186], ["O", 0.0224, 0.5243, 0.9624], ["Al", 0.9547, 0.5622, 0.7812], ["O", 0.5023, 0.9854, 0.9651], ["O", 0.1933, 0.689, 0.8701], ["O", 0.3639, 0.2916, 0.7608], ["O", 0.1259, 0.8616, 0.8324], ["O", 0.1132, 0.9197, 0.8964], ["Al", 0.4613, 0.937, 0.8231], ["O", 0.6692, 0.8381, 0.9635], ["Al", 0.9236, 0.8526, 0.8856], ["Al", 0.7021, 0.854, 0.8399], ["O", 0.8123, 0.8309, 0.9161], ["O", 0.7686, 0.4639, 0.7792], ["O", 0.2139, 0.1885, 0.7095], ["O", 0.0868, 0.0037, 0.7497], ["O", 0.216, 0.5177, 0.9137], ["O", 0.1728, 0.674, 0.7066], ["O", 0.1993, 0.8571, 0.9608], ["Al", 0.3356, 0.3447, 0.6875], ["O", 0.0538, 0.503, 0.7614], ["O", 0.3987, 0.0239, 0.8496], ["O", 0.8016, 0.1706, 0.7481], ["O", 0.3682, 0.3601, 0.9214], ["O", 0.3553, 0.0263, 0.7127], ["Al", 0.2198, 0.317, 0.7782], ["O", 0.5029, 0.6255, 0.7684], ["O", 0.1867, 0.3563, 0.6628], ["O", 0.5111, 0.3604, 0.7056], ["O", 0.9689, 0.147, 0.9081], ["O", 0.8822, 0.2542, 0.8023], ["O", 0.9908, 0.5339, 0.8221], ["Al", 0.3209, 0.8527, 0.6898], ["Al", 0.8249, 0.3395, 0.6867], ["Al", 0.4935, 0.1827, 0.6883], ["O", 0.1634, 0.8174, 0.663], ["Al", 0.2759, 0.1018, 0.7382], ["O", 0.1823, 0.3529, 0.9613], ["Al", 0.7339, 0.0784, 0.783], ["Al", 0.0516, 0.6821, 0.8499], ["Sm", 0.9852, 0.3497, 0.9312], ["Al", 0.5619, 0.4847, 0.8438], ["Al", 0.8375, 0.8277, 0.6874]]}, "structure_after_r2scan": {"lattice_angstrom": [[9.228, 5.328, 0.0], [-9.228, 5.328, 0.0], [0.0, 0.0, 43.868]], "sites_fractional": [["Si", 0.9992, 0.5007, 0.6233], ["Si", 0.1639, 0.8301, 0.6253], ["Si", 0.9925, 0.9922, 0.6263], ["Si", 0.1659, 0.3326, 0.6253], ["Si", 0.3296, 0.6619, 0.6234], ["Si", 0.3341, 0.1685, 0.6247], ["Si", 0.4966, 0.4993, 0.6225], ["Si", 0.6632, 0.8322, 0.6257], ["Si", 0.4938, 0.9982, 0.6256], ["Si", 0.6637, 0.3345, 0.6221], ["Si", 0.8306, 0.6657, 0.6227], ["Si", 0.8292, 0.1688, 0.6263], ["C", 0.1656, 0.6659, 0.6098], ["C", 0.3294, 0.9989, 0.611], ["C", 0.1628, 0.1633, 0.6123], ["C", 0.3304, 0.4974, 0.6092], ["C", 0.497, 0.8326, 0.6114], ["C", 0.4977, 0.3341, 0.6089], ["C", 0.6642, 0.6672, 0.6099], ["C", 0.8294, 0.0005, 0.6118], ["C", 0.6615, 0.1647, 0.6107], ["C", 0.8326, 0.4999, 0.6094], ["C", 0.9989, 0.8308, 0.6102], ["C", 0.9988, 0.3326, 0.6111], ["Si", 0.1665, 0.6666, 0.567], ["Si", 0.3324, 0.9997, 0.5677], ["Si", 0.1656, 0.1657, 0.5682], ["Si", 0.3326, 0.4993, 0.5668], ["Si", 0.4999, 0.8336, 0.5677], ["Si", 0.4994, 0.3334, 0.5666], ["Si", 0.6663, 0.6672, 0.567], ["Si", 0.8324, 0.0002, 0.5682], ["Si", 0.6654, 0.1655, 0.5675], ["Si", 0.8336, 0.5001, 0.5667], ["Si", 0.0003, 0.833, 0.5674], ["Si", 0.9999, 0.3328, 0.5677], ["C", 0.1667, 0.5, 0.5531], ["C", 0.3333, 0.8333, 0.5531], ["C", 0.1667, 1.0, 0.5531], ["C", 0.3333, 0.3333, 0.5531], ["C", 0.5, 0.6667, 0.5531], ["C", 0.5, 0.1667, 0.5531], ["C", 0.6667, 0.5, 0.5531], ["C", 0.8333, 0.8333, 0.5531], ["C", 0.6667, 1.0, 0.5531], ["C", 0.8333, 0.3333, 0.5531], ["C", 0.0, 0.6667, 0.5531], ["C", 0.0, 0.1667, 0.5531], ["Si", 0.1667, 0.5, 0.5099], ["Si", 0.3333, 0.8333, 0.5099], ["Si", 0.1667, 1.0, 0.5099], ["Si", 0.3333, 0.3333, 0.5099], ["Si", 0.5, 0.6667, 0.5099], ["Si", 0.5, 0.1667, 0.5099], ["Si", 0.6667, 0.5, 0.5099], ["Si", 0.8333, 0.8333, 0.5099], ["Si", 0.6667, 1.0, 0.5099], ["Si", 0.8333, 0.3333, 0.5099], ["Si", 0.0, 0.6667, 0.5099], ["Si", 0.0, 0.1667, 0.5099], ["C", 0.1667, 0.6667, 0.4955], ["C", 0.3333, 0.0, 0.4955], ["C", 0.1667, 0.1667, 0.4955], ["C", 0.3333, 0.5, 0.4955], ["C", 0.5, 0.8333, 0.4955], ["C", 0.5, 0.3333, 0.4955], ["C", 0.6667, 0.6667, 0.4955], ["C", 0.8333, 0.0, 0.4955], ["C", 0.6667, 0.1667, 0.4955], ["C", 0.8333, 0.5, 0.4955], ["C", 0.0, 0.8333, 0.4955], ["C", 0.0, 0.3333, 0.4955], ["Si", 0.1667, 0.6667, 0.4525], ["Si", 0.3333, 0.0, 0.4525], ["Si", 0.1667, 0.1667, 0.4525], ["Si", 0.3333, 0.5, 0.4525], ["Si", 0.5, 0.8333, 0.4525], ["Si", 0.5, 0.3333, 0.4525], ["Si", 0.6667, 0.6667, 0.4525], ["Si", 0.8333, 0.0, 0.4525], ["Si", 0.6667, 0.1667, 0.4525], ["Si", 0.8333, 0.5, 0.4525], ["Si", 0.0, 0.8333, 0.4525], ["Si", 0.0, 0.3333, 0.4525], ["C", 1.0, 0.5, 0.4383], ["C", 0.1667, 0.8333, 0.4383], ["C", 0.0, 0.0, 0.4383], ["C", 0.1667, 0.3333, 0.4383], ["C", 0.3333, 0.6667, 0.4383], ["C", 0.3333, 0.1667, 0.4383], ["C", 0.5, 0.5, 0.4383], ["C", 0.6667, 0.8333, 0.4383], ["C", 0.5, 1.0, 0.4383], ["C", 0.6667, 0.3333, 0.4383], ["C", 0.8333, 0.6667, 0.4383], ["C", 0.8333, 0.1667, 0.4383], ["Si", 1.0, 0.5, 0.3951], ["Si", 0.1667, 0.8333, 0.3951], ["Si", 0.0, 0.0, 0.3951], ["Si", 0.1667, 0.3333, 0.3951], ["Si", 0.3333, 0.6667, 0.3951], ["Si", 0.3333, 0.1667, 0.3951], ["Si", 0.5, 0.5, 0.3951], ["Si", 0.6667, 0.8333, 0.3951], ["Si", 0.5, 1.0, 0.3951], ["Si", 0.6667, 0.3333, 0.3951], ["Si", 0.8333, 0.6667, 0.3951], ["Si", 0.8333, 0.1667, 0.3951], ["C", 0.1667, 0.6667, 0.3807], ["C", 0.3333, 0.0, 0.3807], ["C", 0.1667, 0.1667, 0.3807], ["C", 0.3333, 0.5, 0.3807], ["C", 0.5, 0.8333, 0.3807], ["C", 0.5, 0.3333, 0.3807], ["C", 0.6667, 0.6667, 0.3807], ["C", 0.8333, 0.0, 0.3807], ["C", 0.6667, 0.1667, 0.3807], ["C", 0.8333, 0.5, 0.3807], ["C", 0.0, 0.8333, 0.3807], ["C", 0.0, 0.3333, 0.3807], ["H", 0.1667, 0.6667, 0.3563], ["H", 0.3333, 0.0, 0.3563], ["H", 0.1667, 0.1667, 0.3563], ["H", 0.3333, 0.5, 0.3563], ["H", 0.5, 0.8333, 0.3563], ["H", 0.5, 0.3333, 0.3563], ["H", 0.6667, 0.6667, 0.3563], ["H", 0.8333, 0.0, 0.3563], ["H", 0.6667, 0.1667, 0.3563], ["H", 0.8333, 0.5, 0.3563], ["H", 0.0, 0.8333, 0.3563], ["H", 0.0, 0.3333, 0.3563], ["Si", 0.0035, 0.5042, 0.9994], ["Si", 0.1733, 0.8384, 0.9993], ["Si", 0.9991, 0.0003, 0.9984], ["Si", 0.1701, 0.3354, 0.9996], ["Si", 0.3381, 0.668, 0.0008], ["Si", 0.3352, 0.1648, 0.0015], ["Si", 0.5034, 0.5026, 0.0017], ["Si", 0.6695, 0.832, 0.0021], ["Si", 0.5061, 0.999, 0.0029], ["Si", 0.664, 0.3331, 0.9982], ["Si", 0.8323, 0.6663, 0.999], ["Si", 0.835, 0.1638, 0.9994], ["C", 0.1708, 0.6702, 0.0137], ["C", 0.3378, 0.0005, 0.0154], ["C", 0.1671, 0.1663, 0.0134], ["C", 0.3348, 0.5005, 0.0148], ["C", 0.5034, 0.8321, 0.0158], ["C", 0.5001, 0.3338, 0.0147], ["C", 0.6687, 0.6669, 0.0157], ["C", 0.8351, 0.9993, 0.0148], ["C", 0.671, 0.1694, 0.0138], ["C", 0.8339, 0.4996, 0.0131], ["C", 0.0032, 0.8346, 0.0125], ["C", 0.0017, 0.3341, 0.0132], ["Si", 0.1672, 0.6675, 0.0571], ["Si", 0.3337, 0.9997, 0.0579], ["Si", 0.1663, 0.1664, 0.057], ["Si", 0.3332, 0.4998, 0.0576], ["Si", 0.5004, 0.8326, 0.0582], ["Si", 0.5001, 0.3335, 0.0575], ["Si", 0.6671, 0.6666, 0.0579], ["Si", 0.8338, 0.9999, 0.0575], ["Si", 0.668, 0.168, 0.0571], ["Si", 0.8331, 0.4996, 0.0566], ["Si", 0.0006, 0.8335, 0.0565], ["Si", 0.9999, 0.3333, 0.0568], ["C", 0.1667, 0.5, 0.0716], ["C", 0.3333, 0.8333, 0.0716], ["C", 0.1667, 1.0, 0.0716], ["C", 0.3333, 0.3333, 0.0716], ["C", 0.5, 0.6667, 0.0716], ["C", 0.5, 0.1667, 0.0716], ["C", 0.6667, 0.5, 0.0716], ["C", 0.8333, 0.8333, 0.0716], ["C", 0.6667, 1.0, 0.0716], ["C", 0.8333, 0.3333, 0.0716], ["C", 0.0, 0.6667, 0.0716], ["C", 0.0, 0.1667, 0.0716], ["Si", 0.1667, 0.5, 0.1148], ["Si", 0.3333, 0.8333, 0.1148], ["Si", 0.1667, 1.0, 0.1148], ["Si", 0.3333, 0.3333, 0.1148], ["Si", 0.5, 0.6667, 0.1148], ["Si", 0.5, 0.1667, 0.1148], ["Si", 0.6667, 0.5, 0.1148], ["Si", 0.8333, 0.8333, 0.1148], ["Si", 0.6667, 1.0, 0.1148], ["Si", 0.8333, 0.3333, 0.1148], ["Si", 0.0, 0.6667, 0.1148], ["Si", 0.0, 0.1667, 0.1148], ["C", 0.1667, 0.6667, 0.1292], ["C", 0.3333, 0.0, 0.1292], ["C", 0.1667, 0.1667, 0.1292], ["C", 0.3333, 0.5, 0.1292], ["C", 0.5, 0.8333, 0.1292], ["C", 0.5, 0.3333, 0.1292], ["C", 0.6667, 0.6667, 0.1292], ["C", 0.8333, 0.0, 0.1292], ["C", 0.6667, 0.1667, 0.1292], ["C", 0.8333, 0.5, 0.1292], ["C", 0.0, 0.8333, 0.1292], ["C", 0.0, 0.3333, 0.1292], ["Si", 0.1667, 0.6667, 0.1722], ["Si", 0.3333, 0.0, 0.1722], ["Si", 0.1667, 0.1667, 0.1722], ["Si", 0.3333, 0.5, 0.1722], ["Si", 0.5, 0.8333, 0.1722], ["Si", 0.5, 0.3333, 0.1722], ["Si", 0.6667, 0.6667, 0.1722], ["Si", 0.8333, 0.0, 0.1722], ["Si", 0.6667, 0.1667, 0.1722], ["Si", 0.8333, 0.5, 0.1722], ["Si", 0.0, 0.8333, 0.1722], ["Si", 0.0, 0.3333, 0.1722], ["C", 1.0, 0.5, 0.1864], ["C", 0.1667, 0.8333, 0.1864], ["C", 0.0, 0.0, 0.1864], ["C", 0.1667, 0.3333, 0.1864], ["C", 0.3333, 0.6667, 0.1864], ["C", 0.3333, 0.1667, 0.1864], ["C", 0.5, 0.5, 0.1864], ["C", 0.6667, 0.8333, 0.1864], ["C", 0.5, 1.0, 0.1864], ["C", 0.6667, 0.3333, 0.1864], ["C", 0.8333, 0.6667, 0.1864], ["C", 0.8333, 0.1667, 0.1864], ["Si", 1.0, 0.5, 0.2296], ["Si", 0.1667, 0.8333, 0.2296], ["Si", 0.0, 0.0, 0.2296], ["Si", 0.1667, 0.3333, 0.2296], ["Si", 0.3333, 0.6667, 0.2296], ["Si", 0.3333, 0.1667, 0.2296], ["Si", 0.5, 0.5, 0.2296], ["Si", 0.6667, 0.8333, 0.2296], ["Si", 0.5, 1.0, 0.2296], ["Si", 0.6667, 0.3333, 0.2296], ["Si", 0.8333, 0.6667, 0.2296], ["Si", 0.8333, 0.1667, 0.2296], ["C", 0.1667, 0.6667, 0.244], ["C", 0.3333, 0.0, 0.244], ["C", 0.1667, 0.1667, 0.244], ["C", 0.3333, 0.5, 0.244], ["C", 0.5, 0.8333, 0.244], ["C", 0.5, 0.3333, 0.244], ["C", 0.6667, 0.6667, 0.244], ["C", 0.8333, 0.0, 0.244], ["C", 0.6667, 0.1667, 0.244], ["C", 0.8333, 0.5, 0.244], ["C", 0.0, 0.8333, 0.244], ["C", 0.0, 0.3333, 0.244], ["H", 0.1667, 0.6667, 0.2684], ["H", 0.3333, 0.0, 0.2684], ["H", 0.1667, 0.1667, 0.2684], ["H", 0.3333, 0.5, 0.2684], ["H", 0.5, 0.8333, 0.2684], ["H", 0.5, 0.3333, 0.2684], ["H", 0.6667, 0.6667, 0.2684], ["H", 0.8333, 0.0, 0.2684], ["H", 0.6667, 0.1667, 0.2684], ["H", 0.8333, 0.5, 0.2684], ["H", 0.0, 0.8333, 0.2684], ["H", 0.0, 0.3333, 0.2684], ["O", 0.8261, 0.4978, 0.7031], ["Sm", 0.6733, 0.0054, 0.7081], ["O", 0.7936, 0.7297, 0.7626], ["Al", 0.0043, 0.6524, 0.6893], ["O", 0.8685, 0.9434, 0.8599], ["O", 0.6564, 0.5058, 0.9158], ["Sm", 0.3415, 0.6664, 0.7543], ["Al", 0.3761, 0.0056, 0.945], ["O", 0.6559, 0.6499, 0.7044], ["Al", 0.4914, 0.6588, 0.6865], ["Sm", 0.6147, 0.4833, 0.7519], ["O", 0.9884, 0.0089, 0.961], ["Al", 0.8262, 0.9848, 0.9375], ["Al", 0.669, 0.7836, 0.772], ["O", 0.3582, 0.6709, 0.9632], ["O", 0.3312, 0.5006, 0.7072], ["O", 0.3823, 0.4278, 0.854], ["Al", 0.6755, 0.6618, 0.9379], ["Sm", 0.1376, 0.6858, 0.9222], ["Al", 0.9697, 0.3165, 0.7455], ["O", 0.3618, 0.1934, 0.6616], ["O", 0.6069, 0.8956, 0.7571], ["O", 0.4519, 0.1508, 0.9164], ["Al", 0.3466, 0.4998, 0.94], ["O", 0.0787, 0.2363, 0.7515], ["Al", 0.2274, 0.2656, 0.8461], ["O", 0.3821, 0.8662, 0.9176], ["O", 0.0564, 0.7396, 0.7722], ["O", 0.6528, 0.8159, 0.6638], ["Sm", 0.1809, 0.1344, 0.9238], ["O", 0.2221, 0.1902, 0.8098], ["Al", 0.05, 0.3736, 0.8169], ["O", 0.918, 0.4766, 0.9022], ["Al", 0.9667, 0.808, 0.7481], ["O", 0.8119, 0.6671, 0.963], ["O", 0.821, 0.6585, 0.6605], ["O", 0.599, 0.0742, 0.8036], ["O", 0.475, 0.995, 0.6637], ["O", 0.8393, 0.1483, 0.9621], ["O", 0.8978, 0.6707, 0.8689], ["O", 0.2181, 0.4328, 0.7994], ["O", 0.9666, 0.7769, 0.7091], ["O", 0.8652, 0.9642, 0.714], ["O", 0.784, 0.1807, 0.8646], ["O", 0.7489, 0.9133, 0.8025], ["Sm", 0.377, 0.6241, 0.8745], ["Al", 0.2053, 0.86, 0.795], ["Al", 0.2224, 0.9726, 0.8619], ["O", 0.9943, 0.3614, 0.7064], ["Sm", 0.727, 0.302, 0.822], ["O", 0.5079, 0.5131, 0.9639], ["Al", 0.9143, 0.1288, 0.8691], ["O", 0.6378, 0.3242, 0.9617], ["Al", 0.6695, 0.5014, 0.6835], ["O", 0.3371, 0.1461, 0.9641], ["O", 0.0015, 0.5059, 0.6614], ["O", 0.6671, 0.9683, 0.9181], ["O", 0.4513, 0.7924, 0.7072], ["O", 0.5447, 0.8572, 0.8495], ["O", 0.3262, 0.648, 0.6609], ["O", 0.6647, 0.3482, 0.6595], ["Al", 0.5173, 0.3378, 0.9347], ["Al", 0.5128, 0.8288, 0.94], ["O", 0.6617, 0.4002, 0.8611], ["O", 0.967, 0.9575, 0.662], ["Al", 0.1668, 0.4952, 0.6873], ["O", 0.8203, 0.1862, 0.6629], ["O", 0.3199, 0.0283, 0.7777], ["O", 0.4946, 0.5003, 0.6608], ["O", 0.636, 0.655, 0.8418], ["Al", 0.7809, 0.5061, 0.8902], ["O", 0.3267, 0.793, 0.7987], ["Al", 0.0405, 0.0944, 0.7247], ["O", 0.6564, 0.2046, 0.7049], ["Al", 0.3788, 0.1946, 0.7955], ["O", 0.0693, 0.2805, 0.8505], ["O", 0.216, 0.1304, 0.8692], ["O", 0.5287, 0.3444, 0.8104], ["Sm", 0.5686, 0.0589, 0.888], ["O", 0.5063, 0.6666, 0.9193], ["O", 0.0177, 0.5166, 0.9625], ["Al", 0.9666, 0.5523, 0.7811], ["O", 0.5041, 0.9807, 0.9657], ["O", 0.1943, 0.6819, 0.8694], ["O", 0.361, 0.2715, 0.7601], ["O", 0.1214, 0.8434, 0.8313], ["O", 0.1078, 0.8937, 0.8954], ["Al", 0.4639, 0.9236, 0.8229], ["O", 0.6689, 0.8305, 0.9638], ["Al", 0.9193, 0.8361, 0.885], ["Al", 0.7013, 0.8386, 0.8393], ["O", 0.8133, 0.82, 0.9162], ["O", 0.7819, 0.4527, 0.7788], ["O", 0.2148, 0.1772, 0.7089], ["O", 0.091, 0.993, 0.7498], ["O", 0.2152, 0.5105, 0.9139], ["O", 0.1707, 0.6643, 0.7064], ["O", 0.2011, 0.8606, 0.9614], ["Al", 0.3344, 0.3356, 0.6873], ["O", 0.0639, 0.4887, 0.7622], ["O", 0.3953, 0.0109, 0.8479], ["O", 0.8016, 0.1599, 0.748], ["O", 0.3653, 0.3551, 0.9209], ["O", 0.3567, 0.0159, 0.7119], ["Al", 0.2181, 0.2957, 0.7779], ["O", 0.5092, 0.6117, 0.7696], ["O", 0.1851, 0.35, 0.6629], ["O", 0.5092, 0.352, 0.705], ["O", 0.9655, 0.1277, 0.9081], ["O", 0.8892, 0.2359, 0.8017], ["O", 0.996, 0.5187, 0.822], ["Al", 0.3201, 0.8423, 0.6894], ["Al", 0.8251, 0.3353, 0.687], ["Al", 0.4936, 0.1748, 0.6875], ["O", 0.1642, 0.8115, 0.6629], ["Al", 0.2784, 0.09, 0.7376], ["O", 0.1836, 0.3488, 0.9619], ["Al", 0.7365, 0.0623, 0.7823], ["Al", 0.0474, 0.6656, 0.8498], ["Sm", 0.9796, 0.3386, 0.9296], ["Al", 0.5561, 0.4665, 0.8424], ["Al", 0.8396, 0.8184, 0.6875]]}, "definitions": "The barrier for holes is the channel's valence edge less the insulator's, and that for electrons is the insulator's conduction edge less the channel's. By our own rule, the glass's valence edge passes over one filled level for every 20 anions, which in oxides usually puts it 0.2 to 0.7 eV under the highest, and with nitrogen can put it further. Its conduction edge passes over up to as many empty levels that are spread over fewer than ten atoms.", "run_times": ["r²SCAN and HSE06 on the channel's crystal in our DFT code (8 atoms): 8 s on 16 vCPUs (Intel Xeon).", "melt, quench and vibrations of the glass with PET-MAD, 6 runs (115 atoms): 1,378 to 2,561 s each on 4 vCPUs (AMD EPYC).", "r²SCAN relaxation of the glass in our DFT code, 6 runs (115 atoms): 91 to 213 s each on 16 vCPUs (AMD EPYC, Intel Xeon).", "levels of the glass in our DFT code, once with HSE06 and twice with dielectric-dependent PBE0, 6 runs (115 atoms): 148 to 347 s each on 16 vCPUs (AMD EPYC, Intel Xeon).", "melt and quench of the insulator on the channel with PET-MAD, 10 runs (290 atoms): 529 to 1,495 s each on 16 vCPUs (AMD EPYC, Intel Xeon).", "r²SCAN relaxation of the stack in our DFT code, 10 runs (386 atoms): 174 to 609 s each on 16 vCPUs (Intel Xeon)."]}